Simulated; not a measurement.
{"formula": "Ti2GaC", "space_group": "P6_3/mmc", "property": "dilute substitutional solute", "of": {"solute": "Cu"}, "method": {"name": "r²SCAN supercell, relaxed in a fixed cell and corrected for its strain", "program": "dft", "known_error": "In pure non-magnetic metals, plain r²SCAN missed 22 measured heats of solution by 0.13 eV on average and up to 0.5, 32 changes of volume by 0.6 Å³ and up to 3.8, with transition metals' the worst, and 18 bindings with a vacancy by 0.07 eV and up to 0.2, and all three heats at saturation were 0.3 to 0.7 eV too high; no compound was checked."}, "notes": ["One atom of Cu took the place of one of Ga or Ti or C in a supercell of 96 atoms that repeats every 10.6 Å, and the atoms were relaxed in the fixed cell. Each of three unlike sites was calculated."], "structure": {"cell": {"a": 3.068, "c": 13.357}, "sites": [["Ti", "4f", "1/3", "2/3", 0.5855], ["Ga", "2c", "1/3", "2/3", 0.25], ["C", "2a", 0, 0, 0]], "relaxed_in": "r²SCAN", "starting_structure": "a calculated one from the Materials Project"}, "values": {"replaces": "Ga", "heat_of_solution_from_its_element_eV": 0.86, "chemical_potential_of_the_replaced_atom_for_that_heat_from_its_element_eV": -0.89, "heat_of_solution_at_saturation_eV": 0.88, "change_of_volume_Å3_per_solute_atom": -2.4}, "ground_state": {"method": "r²SCAN", "program": "dft", "energy_above_hull_meV_per_atom": 0, "magnetic_order": "none"}, "notes_on_the_results": {"notes": ["Its heat of solution on Ga is 0.86 eV, counted from fcc Cu (space group Fm-3m). That is for the growth of the host that favours the solute most, with a chemical potential, counted from the element at 0 K, of −0.89 eV for Ga, in equilibrium with solid Ti₃GaC₂ (structure by analogy) and solid Ti₃GaC from OQMD. The heat would be 2.45 eV on Ti and 3.92 eV on C, in the growth that favours each. So those differences needn't be site preferences. The Cu prefers the site of Ga to that of Ti by 2.29 eV where the host is grown poorest in Ga, the site of Ga to that of Ti by 0.88 eV where it is poorest in Ti, and the site of Ga to that of Ti by 2.13 eV where it is poorest in C. At saturation the heat on Ga is 0.88 eV, with chemical potentials, counted from the elements at 0 K, of −0.02 eV for Cu and −0.89 eV for Ga, in equilibrium with solid Ti₃GaC₂ (structure by analogy), solid TiCu₄ from the Materials Project and solid Ti₃GaC from OQMD. That heat depends on how stable solid Ti₃GaC₂ and solid Ti₃GaC really are, for which only a predicted structure was used. The higher the heat at saturation, the less dissolves.", "With the Cu on Ga, relaxing moves the nearest atoms: 6 Ti by 0.01 Å inwards; 6 Ga by 0.09 Å inwards. The Cu stays on the site, and as nearest neighbours has 6 Ti at 2.81 Å and 6 Ga at 2.98 Å. By the cell's stress and the host's bulk modulus, each atom of Cu would shrink the crystal by 2.4 Å³, or 18% of a mean atom's volume. The Cu has next to no moment.", "On Ti the Cu would change the volume by −3.1 Å³, and has 3 C at 2.16 Å. On C it would change the volume by +11.0 Å³, and has 6 Ti at 2.33 Å.", "No site between the atoms was calculated. Each cell was relaxed again after the Cu had been pushed 0.3 Å off its place, so that no symmetry could hold it. That gained no more than 0.02 eV. A lower form may still have been missed. Zero-point motion and the entropy of vibrations are left out."]}, "run_times": {"this_property": ["Choice of a supercell: 2 s on 16 vCPUs (Intel Xeon).", "r²SCAN single point, 3 runs (8 atoms, 2,160 k-points): 14 to 18 s each on 4 vCPUs (AMD EPYC), summing to 49 s.", "r²SCAN single point, 6 runs (96 atoms): from 83 s (18 k-points, spin-polarised) to 4.4 min (180 k-points) on 16 vCPUs (AMD EPYC), summing to 16 min.", "r²SCAN relaxation in a fixed cell, 9 runs (96 atoms, 18 k-points): from 46 s (4 steps) to 3.7 min (6 steps) on 16 vCPUs (AMD EPYC), summing to 17 min.", "Together these used 8.9 vCPU-hours.", "Its runs, timed or not, include those on the perfect crystal, but not any shared ones behind its elements' energies and its competing phases."]}}